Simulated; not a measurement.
{"formula": "Rb3AgU2Se6", "space_group": "C2/m", "property": "Bader charges", "method": {"name": "r²SCAN+rVV10, with Bader's analysis of the density", "program": "our DFT code", "known_error": "In our tests on over 100 crystals, our DFT code's and VASP's mean charges of an element differed by 0.01 e in the median, and by about 0.3 e at most, in perchlorates, where our DFT code's match a calculation with all the electrons."}, "notes": ["A Bader charge is not an oxidation state: in a salt it's usually smaller, and in an alloy it also counts how the atoms share the space.", "Our own script averages the atoms' charges, and gives any maximum of the density on a bond between two like atoms of a non-metal or metalloid to those atoms.", "Electrons between the atoms, as in an electride, count as an atom's unless the density has a maximum there.", "The values leave out spin–orbit coupling.", "The remaining notes are on the crystal's structure and ground state.", "A partly filled 5f shell has several states in r²SCAN, and a calculation can end in one that is up to 0.1 eV per atom above the lowest, with another gap and another ranking of the magnetic orders.", "The ground state's moments on uranium are the spins alone, without the orbital moments that spin–orbit coupling brings. The real moments on uranium, and their order, may be quite different, or they may vanish.", "r²SCAN puts the filled 5f levels of uranium too high and the empty ones too low, which can close a gap, and then makes its magnetic order unreliable.", "The ground state's two gaps alone don't show whether spin–orbit coupling has inverted the bands.", "r²SCAN+rVV10 can give a metal moments that are too large, or that the real one lacks, and can choose the wrong order."], "caution": "The crystal's structure or ground state is in some doubt; see the notes after the results.", "structure": {"cell": {"a": 7.291, "b": 12.64, "c": 8.241, "beta": 106.87}, "sites": [["Rb", "2a", 0, 0, 0], ["Rb", "4g", 0, 0.3429, 0], ["Ag", "2d", 0, 0.5, 0.5], ["U", "4h", 0, 0.1674, 0.5], ["Se", "4i", 0.218, 0, 0.6943], ["Se", "8j", 0.2417, 0.3245, 0.7008]], "relaxed_in": "r²SCAN+rVV10", "starting_structure": "a calculated one from the Alexandria database"}, "values": {"mean_charges_e": {"Rb": 0.79, "Ag": 0.43, "U": 1.98, "Se": -1.12}, "mean_basin_volumes_Å3": {"Rb": 28.1, "Ag": 21.9, "U": 21.0, "Se": 35.9}}, "ground_state": {"method": "r²SCAN+rVV10", "program": "our DFT code", "energy_above_hull_meV_per_atom": 45, "magnetic_order": "ferromagnetic", "kind_of_order_is_decided_in_this_method": false}, "notes_on_the_results": {"notes": ["The remaining notes are on the crystal's structure and ground state.", "The magnetic order is undecided, since the states that were compared may fill their orbitals differently.", "The gap depends on the magnetic order: on the k-points of the final runs in r²SCAN+rVV10, an order with opposed spins at +18.4 meV per U has a gap of about 0.4 eV, where the given order has none.", "The ground state's bands, in r²SCAN+rVV10, touch or overlap only slightly, and that functional can close a real gap."]}, "run_times": {"this_property": ["Our DFT code, r²SCAN+rVV10 single point with Bader charges (12 atoms, 240 k-points, spin-polarised): 2.6 min on 16 vCPUs (Intel Xeon)."]}}